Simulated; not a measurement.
{"formula": "Sc2Pd2Zn3", "space_group": "C2/m", "property": "Bader charges", "method": {"name": "r²SCAN, with Bader's analysis of the density", "program": "our DFT code", "known_error": "In our tests on over 100 crystals, our DFT code's and VASP's mean charges of an element differed by 0.01 e in the median, and by about 0.3 e at most, in perchlorates, where our DFT code's match a calculation with all the electrons."}, "notes": ["Sites are numbered by element in the order of the structure's list, and are given only where an element's atoms differ by 0.05 e or more.", "A Bader charge is not an oxidation state: in a salt it's usually smaller, and in an alloy it also counts how the atoms share the space.", "Our own script averages the atoms' charges, and gives any maximum of the density on a bond between two like atoms of a non-metal or metalloid to those atoms.", "Electrons between the atoms, as in an electride, count as an atom's unless the density has a maximum there."], "structure": {"cell": {"a": 9.075, "b": 4.211, "c": 6.537, "beta": 110.22}, "sites": [["Sc", "4i", 0.3567, 0, 0.2335], ["Pd", "4i", 0.353, 0, 0.8012], ["Zn", "2a", 0, 0, 0], ["Zn", "4i", 0.1189, 0, 0.4368]], "relaxed_in": "r²SCAN", "starting_structure": "a calculated one from the Alexandria database"}, "values": {"mean_charges_e": {"Sc": 1.58, "Pd": -1.32, "Zn": -0.18}, "charges_of_unlike_sites_e": {"Zn1": 0.0, "Zn2": -0.27}, "mean_basin_volumes_Å3": {"Sc": 11.6, "Pd": 22.5, "Zn": 16.3}}, "ground_state": {"method": "r²SCAN", "program": "our DFT code", "energy_above_hull_meV_per_atom": 14, "magnetic_order": "none"}, "run_times": {"this_property": ["Our DFT code, r²SCAN single point with Bader charges (7 atoms, 810 k-points): 13 s on 16 vCPUs (AMD EPYC)."]}}